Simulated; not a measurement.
{"formula": "Na2MnGa2O6", "space_group": "C2/m", "property": "orbital make-up of the electronic states", "method": {"name": "r²SCAN+U (U = 1.7 eV on Mn), with Löwdin's projections of the states", "program": "our DFT code", "known_error": "In our tests on eleven compounds of Cr to Ni, VASP's U, which acts on other orbitals than our DFT code's, gave the d states 1 to 9 points more of the valence edge, in one made the lowest empty state another band's, and moved the d states' centre up by up to 0.4 eV and the anion's p down by up to 0.6 in the five where those were compared, while another choice of orbitals often changes a share by 10 to 60% of itself."}, "notes": ["Our DFT code projects the states on free atoms' orbitals, made orthogonal by Löwdin's method, and our own script averages over energy, so counts and shares are approximate.", "A shell's centre is the mean energy of the middle 80% of its filled states, over all its element's atoms, and its marks are the means around their 10% and 90% points. Its count includes its share of the bonds, so a formally empty shell has one too.", "What a shell has below the lowest energy that is counted, as in the 2s bands of N, O and F, is left out, so its count can be short.", "Energies are from the valence-band top, and states are counted down to −12 eV, or −17 for Ga 4s. A shell may have gaps between its marks, so its centre is a mean and needn't be a level. Weight in a distant band can pull a mark far out, and the centre too.", "The U lowers the filled states of the shell that it acts on and raises the empty ones, so these figures depend on its size.", "The shares of the highest filled and the lowest empty state are means over any states that are degenerate with them. Those within 0.3 eV can differ, since a flatter band nearby can outweigh that state.", "The rest of the states lies in shells that aren't named, such as most elements' outer s, or in no orbital, as between the atoms. Most metals' empty p shells aren't projected on, so their neighbours' counts and shares take in part of that weight.", "The remaining notes are on the crystal's structure and ground state.", "In our tests on oxides, the gap in r²SCAN with a U missed measured ones by 0.5 eV on average, and was about as often too wide as too narrow.", "r²SCAN+U can choose the wrong magnetic order, or give one to a crystal that really has none."], "values": {"filled_shells": {"Mn 3d": {"electrons_per_atom": 4.8, "centre_eV": -3.41, "lower_mark_eV": -5.5, "upper_mark_eV": -1.1}, "Ga 4s": {"electrons_per_atom": 0.5, "centre_eV": -5.14, "lower_mark_eV": -6.1, "upper_mark_eV": -2.9}, "Ga 4p": {"electrons_per_atom": 0.7, "centre_eV": -3.32, "lower_mark_eV": -4.7, "upper_mark_eV": -1.3}, "O 2p": {"electrons_per_atom": 5.0, "centre_eV": -2.09, "lower_mark_eV": -4.8, "upper_mark_eV": -0.4}}, "shares_within_0.3_eV_of_the_valence_band_top_percent": {"O 2p": 93, "Mn 3d": 4, "the rest": 3}, "shares_within_0.3_eV_of_the_conduction_band_bottom_percent": {"Mn 3d": 49, "O 2p": 43, "Ga 4p": 2, "the rest": 6}, "shares_of_the_highest_filled_state_percent": {"O 2p": 94, "Mn 3d": 4, "the rest": 3}, "shares_of_the_lowest_empty_state_percent": {"Mn 3d": 51, "O 2p": 40, "Ga 4p": 2, "the rest": 7}}, "structure": {"cell": {"a": 5.077, "b": 8.723, "c": 5.696, "beta": 107.34}, "sites": [["Na", "4g", 0, 0.1679, 0], ["Mn", "2c", 0, 0, 0.5], ["Ga", "4h", 0, 0.3347, 0.5], ["O", "4i", 0.2571, 0, 0.3134], ["O", "8j", 0.2216, 0.1633, 0.6887]], "relaxed_in": "r²SCAN+U (U = 1.7 eV on Mn)", "starting_structure": "a calculated one from the Alexandria database"}, "ground_state": {"method": "r²SCAN+U", "program": "our DFT code", "energy_above_hull_meV_per_atom": 2, "magnetic_order": "antiferromagnetic"}, "run_times": {"this_property": ["Our DFT code, r²SCAN+U single point with density of states (22 atoms, 80 k-points, 704-point k-mesh for the density of states, spin-polarised): 72 s on 16 vCPUs (Intel Xeon)."]}}